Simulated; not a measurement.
{"formula": "Pb2OF2", "space_group": "P4_2/nmc", "property": "large polarons", "method": {"name": "r²SCAN, by Fröhlich's model and Feynman's solution of it, from the band masses, the Born charges and the vibrations at Γ", "program": "dft", "known_error": "In our tests on six simple semiconductors and halides, the electrons' coupling lay within 20% of the value that follows from measurements in five (listed by Devreese, arXiv:cond-mat/0004497) and was half of it in CuCl (whose measured phonon we took from memory), and holes, edges of d or f bands and compounds of Pb, Bi or Po weren't tested."}, "notes": ["Spin–orbit coupling is left out. Where an edge is made of the levels of Pb, other than s levels, it can change that carrier's mass severalfold, and the other values change with the mass.", "Masses are in electron masses, at the polar phonons' energy from each band edge, and α is the Fröhlich coupling. The model leaves out short-range forces, which can trap a carrier whatever its α.", "The remaining notes are on the crystal's structure and ground state.", "The gap in r²SCAN is typically 20 to 30% too narrow, by our tests.", "With spin–orbit coupling a gap in r²SCAN is usually too narrow, so it needn't be nearer the real one than the gap without."], "caution": "The crystal's structure or ground state is in some doubt; see the notes after the results.", "structure": {"origin_choice": 2, "cell": {"a": 8.199, "c": 5.726}, "sites": [["Pb", "8g", 0.25, 0.0263, 0.0575], ["O", "4d", 0.25, 0.25, 0.3362], ["F", "8f", 0.5387, 0.4613, 0.25]], "relaxed_in": "r²SCAN", "starting_structure": "a measured one from the Crystallography Open Database"}, "values": {"electron_frohlich_coupling": 2.87, "electron_polaron_binding_meV": 117, "electron_polaron_mass_m_e": 0.97, "hole_frohlich_coupling": null, "hole_polaron_binding_meV": null, "hole_polaron_mass_m_e": null, "mean_longitudinal_polar_phonon_meV": 39}, "ground_state": {"method": "r²SCAN", "program": "dft", "energy_above_hull_meV_per_atom": 0, "magnetic_order": "none"}, "notes_on_the_results": {"notes": ["ε∞ is 3.93 and ε₀ is 20.8, and 1/ε∞ − 1/ε₀, as a mean over directions, is 0.206. The longitudinal polar modes that screen most lie between 22 and 61 meV.", "Electrons, at Γ: the conductivity mass is 0.53, and α uses ⟨√m⟩² = 0.54. Summed over the polar modes, α is 2.87, and with a mean phonon of 39 meV the length √(ħ/2mω) is 13.5 Å. The polaron is bound by 117 meV, and its mass is 0.97.", "Holes, at M: the conductivity mass is 3.3, and α uses ⟨√m⟩² = 3.8, over 2 bands. Summed over the polar modes, α is 7.66, and with a mean phonon of 40 meV the length √(ħ/2mω) is 5.0 Å. The polaron is bound by 361 meV, and its mass is 300. With the band's anisotropy, the coupling is taken to add to the polaron's mass as α = 9.65 would in a round band. The bands' mixing, which is left out, would make the polaron heavier. By direction and band, the masses run from about 1.8 to 15 or more, so one mass stands for them only roughly. The polaron's binding and mass are unsure, since so strongly coupled a carrier may well trap itself and hop, which a large polaron's model doesn't describe. None of these numbers for the holes counts as a value, since in r²SCAN another valley at Z, or a flat stretch of the band, lies within 0.05 eV of their edge, and the model leaves that out.", "The remaining notes are on the crystal's structure and ground state.", "Learned potentials relaxed some other structures of this formula and put them higher, and DFT didn't calculate them, so one may still be lower."]}, "run_times": {"this_property": ["r²SCAN DFPT Γ-point phonons, permittivity and Born charges with their ground state (20 atoms, 24 k-points, further k-points of its own for the field's response): 42 s on 16 vCPUs (AMD EPYC).", "r²SCAN single point with band energies, 2 runs (20 atoms, 24 k-points, bands at 49 k-points): 11 to 12 s each on 16 vCPUs (AMD EPYC).", "r²SCAN single point with band energies, 3 runs (20 atoms, 24 k-points, bands at 14 k-points): 14 to 16 s each on 4 vCPUs (AMD EPYC), summing to 46 s.", "Together these used 20 vCPU-minutes."]}}